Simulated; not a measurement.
{"formula": "K2TiCl6", "space_group": "Fm-3m", "property": "phonon spectrum", "method": {"name": "harmonic phonons by finite displacements in r²SCAN+rVV10", "program": "Our DFT code for the forces and phonopy 4.13 for the interpolation, with our own scripts for the force constants and sums", "known_error": "In our tests of r²SCAN, 11 of 136 crystals with a measured structure had an imaginary mode, and in 7 crystals whose lowest mode was at 20i to 73i cm⁻¹, VASP's lay within 9 cm⁻¹ of it."}, "notes": ["The force constants are from frozen waves at 6 distinct wavevectors, on a superlattice that is at least 19 Å across.", "The LO–TO splitting is from Born charges and ε∞ found by perturbation theory in our DFT code with r²SCAN.", "The optical frequencies at Γ are without the shift of the longitudinal modes.", "The zone's boundary is listed only where a wave doubles the cell.", "The dispersion's lines are in the reciprocal axes of the conventional cell, and run from Γ up to the wave that doubles the primitive cell. A point with * is interpolated, which is least sure for the lowest branches, and can make a real mode imaginary. At ζ = 0 the longitudinal modes have their shift for that direction.", "A negative frequency is an imaginary one.", "The remaining notes are on the crystal's structure and ground state.", "The gap of a halide in r²SCAN+rVV10 is typically 25 to 35% too narrow, by our tests."], "caution": "Some of these results are doubtful; see the notes after them.", "values": {"has_imaginary_modes": true, "most_imaginary_frequency_cm-1": -25, "most_imaginary_at": "Γ", "highest_frequency_cm-1": 402, "optical_frequencies_at_gamma_cm-1": [-25, -25, -25, 78, 78, 78, 80, 80, 80, 106, 106, 106, 190, 190, 190, 190, 190, 190, 245, 245, 339, 340, 340, 340], "highest_longitudinal_frequency_at_gamma_cm-1": 399, "frequencies_at_zone_boundary_cm-1": {"X": [-23, 53, 53, 65, 65, 71, 78, 78, 83, 88, 88, 106, 112, 114, 114, 175, 175, 187, 188, 188, 192, 248, 286, 329, 345, 345, 353], "L": [33, 33, 49, 49, 53, 70, 78, 78, 80, 80, 88, 92, 98, 121, 121, 182, 182, 182, 182, 185, 202, 262, 262, 320, 320, 332, 402]}, "dispersion_cm-1": {"(ζ, 0, 0)": {"ζ = 0": [-25, -25, -25, 0, 0, 0, 78, 78, 78, 80, 80, 102, 106, 106, 106, 190, 190, 190, 190, 190, 202, 245, 245, 339, 340, 340, 399], "ζ = 1/2": [-24, 37, 37, 49, 49, 56, 75, 75, 75, 81, 81, 105, 109, 110, 110, 183, 183, 190, 190, 191, 194, 247, 263, 334, 342, 342, 380], "ζ = 1": [-23, 53, 53, 65, 65, 71, 78, 78, 83, 88, 88, 106, 112, 114, 114, 175, 175, 187, 188, 188, 192, 248, 286, 329, 345, 345, 353]}, "(ζ, ζ, 0)": {"ζ = 0": [-25, -25, -25, 0, 0, 0, 78, 78, 78, 80, 80, 102, 106, 106, 106, 190, 190, 190, 190, 190, 202, 245, 245, 339, 340, 340, 399], "ζ = 1/2": [33, 47, 48, 53, 53, 68, 75, 75, 77, 81, 82, 102, 103, 112, 120, 181, 183, 183, 183, 190, 198, 258, 262, 321, 332, 346, 387], "ζ = 1": [-23, 53, 53, 65, 65, 71, 78, 78, 83, 88, 88, 106, 112, 114, 114, 175, 175, 187, 188, 188, 192, 248, 286, 329, 345, 345, 353]}, "(ζ, ζ, ζ)": {"ζ = 0": [-25, -25, -25, 0, 0, 0, 78, 78, 78, 80, 80, 102, 106, 106, 106, 190, 190, 190, 190, 190, 202, 245, 245, 339, 340, 340, 399], "ζ = 1/4*": [24, 24, 29, 31, 31, 55, 74, 77, 77, 82, 82, 101, 103, 113, 113, 185, 185, 187, 187, 188, 202, 252, 252, 332, 332, 336, 401], "ζ = 1/2": [33, 33, 49, 49, 53, 70, 78, 78, 80, 80, 88, 92, 98, 121, 121, 182, 182, 182, 182, 185, 202, 262, 262, 320, 320, 332, 402]}}, "density_of_states": {"bin_width_cm-1": 25, "percent_of_modes": [1, 8, 14, 17, 14, 0, 0, 21, 1, 1, 6, 0, 1, 10, 1, 2, 0], "percent_imaginary": 0.8}, "mean_frequency_cm-1": null, "zero_point_energy_meV_per_atom": null, "vibrational_entropy_J_per_K_mol_atoms": null, "isochoric_heat_capacity_J_per_K_mol_atoms": null}, "structure": {"cell": {"a": 9.684}, "sites": [["K", "8c", 0.25, 0.25, 0.25], ["Ti", "4a", 0, 0, 0], ["Cl", "24e", 0.2417, 0, 0]], "relaxed_in": "r²SCAN+rVV10", "starting_structure": "a measured one from the Crystallography Open Database"}, "ground_state": {"method": "r²SCAN+rVV10", "program": "our DFT code", "energy_above_hull_meV_per_atom": 0, "magnetic_order": "none"}, "notes_on_the_results": {"notes": ["There are imaginary modes at 3 of the 6 wavevectors that were calculated. The lowest calculated mode is 25i cm⁻¹ at Γ. It has 100% of its kinetic energy on Cl. Cl moves furthest. So the crystal would probably distort at 0 K, unless zero-point motion prevents it. Heat can make such a structure stable, which harmonic phonons can't show.", "The sums over the modes don't count as values, since they need every mode to be real. With every imaginary mode, which is 0.8% of all, taken as a real one of the same size, the sums over the zone give a mean frequency of 154 cm⁻¹, a zero-point energy of 28.6 meV per atom, and at 298 K an entropy of 39.4 and a heat capacity of 23.4 J/(K·mol of atoms). The lowest gap in the spectrum runs from 121 to 175 cm⁻¹."]}, "run_times": {"this_property": ["Our DFT code, r²SCAN+rVV10 single point (9 atoms, 128 k-points): 9 s on 4 vCPUs (AMD EPYC).", "Our DFT code, r²SCAN+rVV10 single point, 22 runs: from 8 s (9 atoms, 128 k-points) to 38 s (36 atoms, 32 k-points) on 16 vCPUs (AMD EPYC), summing to 8.2 min.", "Our DFT code, r²SCAN DFPT permittivity and Born charges with their ground state (9 atoms, 4×4×4 k-mesh, further k-points of its own for the field's response): 17 s on 4 vCPUs (AMD EPYC).", "phonopy, phonon spectrum and thermal properties from given force constants (9 atoms): 2 s on 4 vCPUs (AMD EPYC).", "phonopy, phonon density of states from given force constants (9 atoms): 2 s on 4 vCPUs (AMD EPYC).", "phonopy, phonon dispersion from given force constants (9 atoms): 2 s on 4 vCPUs (AMD EPYC).", "Together these used 2.2 vCPU-hours."]}}